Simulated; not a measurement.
{"formula": "CsNO3", "space_group": "P3_1", "property": "relaxed structure and ground state", "method": {"name": "r²SCAN", "program": "VASP 6.6.1", "in_general": "The crystal is relaxed with density functional theory in VASP, a plane-wave PAW code, using r²SCAN, a meta-GGA functional, with spin. DFT starts from a learned potential's guess (PET-MAD or PET-OMat) where that lies near the starting structure, and from the starting structure too where the guess goes far. A few collinear magnetic orders are tried wherever a moment survives, and the relaxation keeps the starting symmetry unless such an order lowers it. All this is at 0 K, for perfectly ordered crystals, without zero-point energy, spin–orbit coupling, a Hubbard U or long-range dispersion forces. VASP gives the energies, forces and stresses, and our own optimiser moves the atoms and the cell, with the stress corrected for the finite cutoff."}, "values": {"volume_Å3_per_atom": 17.56, "density_g_per_cm3": 3.69, "formation_energy_eV_per_atom": -1.071, "cohesive_energy_eV_per_atom": 3.85, "band_gap_eV": 3.98, "least_direct_gap_eV": 3.99, "magnetic_order": "none"}, "structure": {"cell": {"a": 10.886, "c": 7.702}, "sites": [["Cs", "3a", 0.0988, 0.2209, 0], ["Cs", "3a", 0.1096, 0.5545, 0.3494], ["Cs", "3a", 0.4453, 0.2296, 0.3715], ["N", "3a", 0.0964, 0.8981, 0.1345], ["N", "3a", 0.1358, 0.5978, 0.8245], ["N", "3a", 0.4674, 0.2269, 0.9027], ["O", "3a", 0.0134, 0.2349, 0.4282], ["O", "3a", 0.0687, 0.8173, 0.2617], ["O", "3a", 0.076, 0.4679, 0.7974], ["O", "3a", 0.1011, 0.6475, 0.9502], ["O", "3a", 0.1096, 0.1056, 0.3774], ["O", "3a", 0.2333, 0.6824, 0.724], ["O", "3a", 0.4218, 0.3087, 0.9403], ["O", "3a", 0.4232, 0.1481, 0.7728], ["O", "3a", 0.5602, 0.224, -0.0019]], "relaxed_in": "r²SCAN", "starting_structure": "a calculated one from the Materials Project", "before_relaxation": {"space_group": "P3_1", "cell": {"a": 10.846, "c": 7.681}, "sites": [["Cs", "3a", 0.099, 0.2217, 0], ["Cs", "3a", 0.1089, 0.5537, 0.3512], ["Cs", "3a", 0.4451, 0.2305, 0.3765], ["N", "3a", 0.0977, 0.8997, 0.1348], ["N", "3a", 0.136, 0.5983, 0.8257], ["N", "3a", 0.4677, 0.2278, 0.9083], ["O", "3a", 0.0091, 0.2324, 0.4275], ["O", "3a", 0.0718, 0.8179, 0.2624], ["O", "3a", 0.0745, 0.4668, 0.8003], ["O", "3a", 0.103, 0.6503, 0.9523], ["O", "3a", 0.1097, 0.1049, 0.3781], ["O", "3a", 0.2337, 0.6821, 0.7225], ["O", "3a", 0.4222, 0.3107, 0.9466], ["O", "3a", 0.4229, 0.1486, 0.7768], ["O", "3a", 0.561, 0.224, 0.0044]]}}, "notes_on_the_results": {"notes": ["Relaxed CsNO₃: space group P3_1, 45 atoms in the primitive cell, 17.56 Å³ per atom, 3.69 g/cm³", "Neighbours: Cs1 and Cs3 have 12 O at 3.13 to 3.57 Å [more O from 4.17 Å]. Cs2 has 11 O at 3.15 to 3.55 Å [1 more O at 3.75 Å]. N1, N2 and N3 have 3 O at 1.24 to 1.26 Å. O1, O2, O4, O5, O6, O7, O8 and O9 have 1 N at 1.25 to 1.26 Å and 4 Cs at 3.13 to 3.57 Å. O3 has 1 N at 1.24 Å and 3 Cs (1 at 3.16, 1 at 3.22 and 1 at 3.55 Å). The shortest Cs–N distance is 3.59 Å.", "Formation energy: −1.071 eV per atom, from bcc Cs (space group Im-3m), N₂ molecules and O₂ molecules.", "Cohesive energy: 3.85 eV per atom, from free atoms. The elements' own are Cs 0.69, N 4.78, O 2.81.", "Magnetism: no moments survive from a start with parallel spins.", "Band gap (r²SCAN): 3.98 eV, indirect, from Γ to L. The least direct gap is 3.99 eV, at L."]}, "run_times": {"this_calculation": ["The learned potential PET-MAD, first guess at the structure, which DFT may not use (45 atoms): 22 s on 4 vCPUs (Intel Xeon).", "VASP, r²SCAN single point, 2 runs (45 atoms): 13 min (9 k-points, spin-polarised, light settings) and 13 min (36 k-points) on 16 vCPUs (AMD EPYC).", "The learned potential PET-OMat, finite-difference Hessian to precondition DFT's relaxation (45 atoms): 25 s on 4 vCPUs (AMD EPYC).", "VASP, r²SCAN relaxation (45 atoms, 9 k-points, 3 steps): 14 min on 16 vCPUs (AMD EPYC).", "VASP, r²SCAN single point with band energies (45 atoms, 12 k-points, bands at 30 k-points): 23 min on 16 vCPUs (AMD EPYC).", "Together these used 17 vCPU-hours."]}}